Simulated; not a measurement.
{"formula": "Ba2MgSi2O7", "space_group": "C2/c", "property": "dielectric response", "method": {"name": "r²SCAN perturbation theory, at 0 K", "program": "dft", "known_error": "In our tests against measurements, in r²SCAN, electronic permittivities of main-group and closed-shell compounds were typically 4% too high (65 crystals), and static ones under 20 were 4% off (85, mostly measured at room temperature)."}, "notes": ["The indices and the reflectance, at normal incidence, hold well below the gap and above the vibrations, and the polarisability is by Clausius and Mossotti's relation. A single permittivity is a mean over directions, and the single index and the reflectance follow from the mean electronic permittivity. The principal indices are listed lowest first, and the birefringence is their spread.", "Tensors have x along a and y in the plane of a and b, and a Born tensor is that of the atom at its site's listed position, with a row for each direction of the field. An element's sites are numbered in the structure's order.", "The listed frequencies are harmonic, at Γ and transverse, with each degenerate set given once. Stability away from Γ wasn't calculated.", "The remaining notes are on the crystal's structure and ground state.", "The gap in r²SCAN is typically 20 to 30% too narrow, by our tests."], "values": {"static_permittivity": 8.84, "electronic_permittivity": 2.88, "ionic_permittivity": 5.96, "refractive_index": 1.7, "principal_refractive_indices": [1.68, 1.7, 1.708], "birefringence": 0.028, "reflectance_below_the_gap": 0.067, "electronic_polarisability_Å3_per_formula_unit": 16.5, "static_permittivity_tensor": [[9.67, 0, -0.08], [0, 7.34, 0], [-0.08, 0, 9.52]], "electronic_permittivity_tensor": [[2.87, 0, -0.03], [0, 2.92, 0], [-0.03, 0, 2.84]], "born_charges_e": [{"site": "Ba", "mean": 2.64, "tensor": [[2.64, -0.07, -0.06], [-0.03, 2.7, -0.02], [-0.05, 0.05, 2.58]]}, {"site": "Mg", "mean": 1.98, "tensor": [[2.12, 0, 0.03], [0, 1.65, 0], [0.04, 0, 2.16]]}, {"site": "Si", "mean": 2.89, "tensor": [[2.87, -0.04, -0.15], [0.18, 3.06, -0.06], [-0.16, 0.04, 2.74]]}, {"site": "O1", "mean": -1.89, "tensor": [[-2.4, 0, 0.72], [0, -1.4, 0], [0.69, 0, -1.88]]}, {"site": "O2", "mean": -1.82, "tensor": [[-1.71, -0.01, -0.04], [0.02, -1.71, 0.17], [-0.09, 0.21, -2.03]]}, {"site": "O3", "mean": -1.9, "tensor": [[-1.67, 0.09, 0.07], [-0.01, -2.41, -0.08], [0.08, -0.13, -1.62]]}, {"site": "O4", "mean": -1.85, "tensor": [[-1.98, -0.2, -0.2], [-0.19, -1.76, -0.08], [-0.14, -0.04, -1.8]]}], "infrared_active_frequencies_cm-1": [77, 88, 118, 123, 125, 153, 171, 174, 177, 191, 203, 248, 267, 315, 361, 372, 417, 445, 450, 453, 461, 474, 547, 563, 566, 631, 830, 901, 917, 961, 964, 973, 977], "permittivity_that_each_adds": [0.01, 0.15, 1.04, 0.05, 1.2, 0.04, 0.78, 0.29, 0.67, 0.31, 0.0, 0.0, 0.04, 0.06, 0.17, 0.0, 0.11, 0.3, 0.12, 0.0, 0.0, 0.02, 0.0, 0.03, 0.09, 0.03, 0.09, 0.01, 0.14, 0.05, 0.06, 0.0, 0.09], "other_optical_frequencies_cm-1": [77, 78, 90, 101, 102, 105, 113, 145, 161, 169, 176, 178, 188, 221, 228, 239, 287, 331, 347, 366, 441, 466, 466, 511, 514, 546, 556, 588, 649, 828, 897, 926, 933, 962, 973, 977], "highest_polar_longitudinal_frequency_cm-1": 1054}, "measured": ["Measured: static permittivity 8 (polycrystal, microwave dielectric measurement)."], "structure": {"cell": {"a": 8.429, "b": 10.739, "c": 8.463, "beta": 110.77}, "sites": [["Ba", "8f", 0.2264, 0.0437, 0.4742], ["Mg", "4e", 0, 0.7417, 0.25], ["Si", "8f", 0.1145, 0.2835, 0.1367], ["O", "4e", 0, 0.3343, 0.25], ["O", "8f", 0.0291, 0.3523, 0.9551], ["O", "8f", 0.1105, 0.1337, 0.132], ["O", "8f", 0.1983, 0.1567, 0.7673]], "relaxed_in": "r²SCAN", "starting_structure": "a calculated one from the Materials Project"}, "ground_state": {"method": "r²SCAN", "program": "dft", "energy_above_hull_meV_per_atom": 0, "magnetic_order": "none"}, "notes_on_the_results": {"notes": ["Of the 5.96 that the ions add to the mean permittivity, 1.20 comes from the vibration at 125 cm⁻¹ (kinetic energy 40% Ba, 34% O and 18% Si), 1.04 from that at 118 cm⁻¹ (39% Ba, 35% O and 17% Si) and 0.78 from that at 171 cm⁻¹ (47% O, 35% Ba and 15% Si). The lowest vibration that adds 0.1 or more is at 88 cm⁻¹ (90% Ba), and adds 0.15. The polar vibrations' mean frequency, weighted by what each adds and taken over inverse squares, is 155 cm⁻¹.", "The lowest optical vibration's kinetic energy is 96% Ba, and the highest one's 74% O and 25% Si.", "The structure's symmetry forbids piezoelectricity."]}, "run_times": {"this_property": ["r²SCAN DFPT Γ-point phonons, permittivity and Born charges with their ground state (24 atoms, 30 k-points, further k-points of its own for the field's response): 49 s on 16 vCPUs (AMD EPYC)."]}}